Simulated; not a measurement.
{"formula": "NiCrTeO6", "space_group": "P-31c", "property": "magnetocrystalline anisotropy and orbital moments", "method": {"name": "r²SCAN with spin–orbit coupling, by second variation with a local stand-in for r²SCAN's exchange–correlation kernel in the spins' response", "program": "dft", "known_error": "On 20 ferromagnetic metals in our tests, given their measured structures and orders, it had the measured easy direction for 15 and the anisotropy constant within a factor of two for 10, but another order can reverse its sign."}, "notes": ["The finest k-mesh has 2,560 points, with 111 empty bands and a smearing of 0.1 eV.", "In the calculated order, spins are opposed in all of the Cr–Ni pairs at 3.63 Å and in none of the Ni–Ni pairs at 4.40 Å. The real crystal's pattern can be another.", "The remaining notes are on the crystal's structure and ground state.", "r²SCAN+U can choose the wrong magnetic order, or give one to a crystal that really has none."], "caution": "The crystal's structure or ground state is in some doubt; see the notes after the results.", "values": {"anisotropy_constant_MJ_per_m3": null}, "structure": {"cell": {"a": 5.002, "c": 8.801}, "sites": [["Ni", "2b", 0, 0, 0], ["Cr", "2c", "1/3", "2/3", 0.25], ["Te", "2d", "2/3", "1/3", 0.25], ["O", "12i", 0.0023, 0.3522, 0.1332]], "relaxed_in": "r²SCAN+U (U = 2.4 eV on Ni and 1 eV on Cr)", "starting_structure": "a calculated one from the Open Quantum Materials Database"}, "ground_state": {"method": "r²SCAN+U", "program": "dft", "energy_above_hull_meV_per_atom": 78, "magnetic_order": "ferrimagnetic"}, "notes_on_the_results": {"notes": ["None of the figures below is given as a value, since it is an oxide or a halide that comes out as a metal, which is often false and then spoils the anisotropy.", "Spin–orbit coupling is added to the collinear state by second variation. In r²SCAN the spin moments within atomic spheres are Ni 1.71, Cr −1.77, O 0.07 μB. This calculation leaves out the U, so its moments and gap differ from the ground state's. The magnetic atoms are taken to be those of Ni and Cr.", "The spins come out lying in the plane at right angles to c. Along c they cost 0.122 meV per magnetic atom more, so K = −0.41 MJ/m³, to within about 0.01 from the k-points and their smearing.", "Orbital moments within atomic spheres, in second variation, with the spins along c and then along [1 −1 0], and positive where parallel to the atom's spin: Ni 0.085 and 0.090; Cr −0.021 and −0.043 μB.", "The remaining notes are on the crystal's structure and ground state.", "The Cr ions lie on a symmetry axis and, by a rough count from the net moment, may have their d level partly filled, and no run started from a Jahn–Teller distortion that alternates from ion to ion. So r²SCAN+U could have missed a gap that needs such a distortion, or an order of the orbitals or charges.", "The crystal comes out as a metal with its U, which suits insulators: a U favours moments, and an order of charges or orbitals that would open a gap can be missed."]}, "run_times": {"this_property": ["r²SCAN single point with force-theorem magnetic anisotropy, 2 runs (18 atoms, 320 k-points, spin-polarised): 53 s and 2.5 min (2,560-point k-mesh for the non-self-consistent bands) on 16 vCPUs (AMD EPYC).", "pymatgen, Ewald sums of magnetic dipoles: 1 s on 4 vCPUs (AMD EPYC).", "Together these used 54 vCPU-minutes."]}}